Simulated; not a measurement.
{"step": "MoOCl3* → MoCl3* + O*", "covered_by": "CO*, 12 in the cell, or 10.7 a nm²", "face": "Mo(110)", "about": "Part of a network of reactions for the thermal atomic layer deposition of Mo on itself. The slab was cut from the crystal at rev-vdW-DF2's lattice (a = 3.149 Å), and is 6.7 Å thick, with its lowest 50% of atoms held. In rev-vdW-DF2's tests of this slab with Cl, CO and an adatom, a finer k-mesh than the energies' moved an energy of adsorption by up to 0.03 eV (1.5%), a wider cell (where the site was the same) by 0.02 eV (0.8%), and more held layers by 0.02 eV (0.9%), where the percentages are of those energies' mean size. ", "method": "Plane-wave PAW DFT in our DFT code. rev-vdW-DF2 made the structures and vibrations, from starts that learned potentials proposed, and r²SCAN+rVV10, optB88-vdW and RPBE are single points on those structures. optB88-vdW is close kin to rev-vdW-DF2, so their agreement shows little. RPBE has no dispersion, so it binds large fragments too weakly, to the slab and to each other. A star marks what is adsorbed. Energies are electronic, with no zero-point energy unless they say so. PET-MAD ran with D3 dispersion. The slab is Mo64, with its lowest 32 atoms held, in a cell of 1.12 nm² by 25 Å, with a dipole correction. Its k-mesh is 2×2 shifted for structures and 3×3 for energies, which are extrapolated from a Gaussian smearing of 0.2 eV. Each energy had a search for lower electronic states. rev-vdW-DF2's also tested for a magnet, and the other methods have spin only where it found one. In a bond or a structure the slab's atoms are marked (s) and the layer's (l), and z is from the slab's highest atom under the layer alone. Atoms count as bonded within 1.22 times the sum of their covalent radii plus 0.1 Å, and hollows of different stacking aren't told apart. Wavenumbers are with the slab held still, so by the reduced mass the stretch of a bond to one of its atoms is too low, by up to about half where that atom is much the lighter. The layer is held still too, so the stretch of a heavy atom's bond to one of its light atoms can be several times too low. The layer's copies are spectators, and whatever the equation names is added to them. Every structure has that same count, which stay whole on the slab but are arranged anew, and its energy is taken against the layer alone, as its own search arranged it, which needn't be the lowest way. What is added can squeeze the spectators into the rest of a small cell, which can cost more than on a wide face at this coverage. Only a metal atom that is added, bare or in a complex, may bond to spectators, and not if one of its ligands is their like. Any other bond to one counts as another species, and so as another step. Whether such a layer would form, or last at a process's temperature, isn't tested here. Each reactant and product is at its lowest found, in a cell of its own with the whole layer. But MoOCl3* was sought by landing the free molecule, so a lower form may lie behind a barrier. A path may pass through such a form, and the values still count from the given one.", "the_layer_alone_in_rev-vdW-DF2": {"copies_by_their_bonds": {"C to 1 Mo": 8, "C to 3 Mo": 4}}, "search": "The learned potential PET-MAD began 18 scans and 40 guesses with the bonds half made, tried tops in 96 further arrangements of the spectators, and refined the lowest. DFT tried 3 of its lowest paths, and a lower one may exist. Moves between sites, of the spectators too, are taken to be faster than the step.", "known_errors": ["Against 15 barriers of small molecules on Ru, Rh, Ir and NiAl, derived from measurements (three are those of functionals that match molecular beams, one of them RPBE), the mean absolute error was 0.41 eV (46% of the mean size) in rev-vdW-DF2, 0.50 (55%) in r²SCAN+rVV10, 0.35 (39%) in optB88-vdW and 0.16 (18%) in RPBE. On average rev-vdW-DF2 put the 7 from the gas 0.56 eV (77%) too low, the 5 splittings on the surface 0.29 eV (31%) too low and the 3 recombinations 0.28 eV (22%) too high. In rev-vdW-DF2, 29 differences between them of over 0.2 eV (0.87 on average) were 58% off, and 86% had the right sign. So rev-vdW-DF2 missed our pass mark (0.2 eV and 25%, with differences under 50% off and 85% right in sign). RPBE met it. Trends between faces are barely tested. No measured case had a halogen, a precursor or a large ligand, or was on Mo or a silicide.", "In all 26 whole reactions that were checked against tabulated enthalpies (of metal halides, carbonyls and RuO₄), all four methods put the way from the gaseous precursor to the film too far uphill, by a mean 1.6 to 1.9 eV a molecule (47% to 57% of the mean size). Their spread doesn't show this error, and how it's shared among the steps is unknown.", "That check is of clean faces. Among spectators only two values were checked, water's binding among O on Ru and CO's barrier to burning among O on Rh (with 0.44 of a layer, against the measured 0.5), and the mean absolute error was 0.18 eV (20% of the mean size) in rev-vdW-DF2, 0.33 (37%) in r²SCAN+rVV10, 0.18 (21%) in optB88-vdW and 0.27 (30%) in RPBE. These are too few for a pass.", "A lower arrangement may exist. A fragment that is no step's reactant has seldom had such a start.", "Of 161 random states and tops on covered faces, a search twice as long from another seed found one lower by over 0.1 eV for 29 (18%), by 1.12 eV at most, and only a higher one for 25. It found one for 1 of the 2 that had none.", "In 14 random cases with no spin in the narrower cells, VASP's r²SCAN+rVV10 gave the saddles' heights over their two ends within 0.008 eV of this program's on average (1.0% of their mean size), and 0.04 eV at worst."], "outcome": "The top is a saddle that was converged on DFT's forces, with a negative curvature along its mode. DFT relaxations from its two sides gave the structures before and after it. Those could stop at 0.05 eV/Å, so either may be a shelf and no true minimum. The Mo–O distance is already 2.68 Å in the minimum before this saddle, which is past what counts as a bond. ", "top_above_the_reactants_eV": {"clean": {"rev-vdW-DF2": 0.57, "r²SCAN+rVV10": 0.62, "optB88-vdW": 0.53, "RPBE": 0.46}}, "top_above_the_free_molecule_eV": {"covered": {"rev-vdW-DF2": -1.04, "r²SCAN+rVV10": -1.48, "optB88-vdW": -0.58, "RPBE": 2.89, "range": "4.37 eV, 292% of their mean size (0.90 eV without RPBE)", "signs": "differ, but only by RPBE's"}, "clean": {"rev-vdW-DF2": -4.8, "r²SCAN+rVV10": -5.2, "optB88-vdW": -4.75, "RPBE": -2.72}}, "rise_of_the_top_from_the_clean_face_eV": {"rev-vdW-DF2": 3.75, "r²SCAN+rVV10": 3.71, "optB88-vdW": 4.17, "RPBE": 5.61, "range": "1.90 eV, 44% of their mean size (0.46 eV without RPBE)", "signs": "agree"}, "entrance": "PET-MAD pressed the molecule through the layer onto the slab and lifted it off in several ways, and DFT relaxed only the highest point of the lowest one or two, with the height of its centre held and springs that keep its bonds from stretching far, which can raise it. A point whose layer then moved by over 0.8 Å is passed over, so the easiest way in may be lower. It lay 6.0 Å from the slab, and at -0.30 eV against the free molecule in rev-vdW-DF2. So no clear barrier over the gas was seen, but the potential may hide one further in.", "rates": {"about": "By transition-state theory, at kT/h over the highest in free energy of the top and the two sides, with no tunnelling, diffusion or count of equivalent paths. Where two fragments meet, a constant is per site, and is to be multiplied by both coverages. The adsorbate's atoms vibrate harmonically on a rigid slab, with imaginary modes and those under 50 cm⁻¹ raised to that, which understates the entropy of what is loosely bound. They leave out the layer's own vibrations and the entropy of its arrangements. The products apart have no energy here, so no rise to them is counted.", "°C": [200, 300, 400], "forward": {"rev-vdW-DF2_zero_point_change_to_the_top_eV": 0.0, "rev-vdW-DF2_prefactor_over_the_top_at_300_°C_per_s": "1.3e+12", "log10_rate_constant_per_s": {"rev-vdW-DF2": [12.2, 12.2, 12.2], "r²SCAN+rVV10": [12.6, 12.5, 12.4], "optB88-vdW": [11.3, 11.5, 11.6], "RPBE": [10.1, 10.5, 10.7], "range": [2.5, 2.0, 1.7], "range_without_RPBE": [1.3, 1.0, 0.8]}}, "from_the_gas": {"about": "Of an ideal gas that is trapped at every collision, and then either leaves or takes this step, on 15 sites a nm². It assumes a free way to where the path begins, which may be a ready hole in the layer, so the real chance may be orders of magnitude lower.", "collisions_per_site_and_s_at_10_Pa": [5500.0, 5000.0, 4600.0], "log10_chance_per_collision_if_the_way_in_is_free": {"rev-vdW-DF2": [0.0, -0.2, -1.1], "r²SCAN+rVV10": [0.0, 0.0, 0.0], "optB88-vdW": [-3.0, -3.9, -4.5], "RPBE": [-39.9, -34.4, -30.4], "range": [39.9, 34.4, 30.4], "range_without_RPBE": [3.0, 3.9, 4.5]}}}, "in_rev-vdW-DF2": {"apart": {"MoOCl3*": "Mo to 3 Mo; Cl to 2 Mo (×2); O to 2 Mo; Mo to a spectator's O; Mo to a spectator's C", "O*": "O to 3 Mo"}, "along_the_path": {"before": {"eV_against_the_top_on_the_structures_mesh": -0.03, "parting_Mo1–O5_Å": 2.68, "bonded": "Mo to 3 Mo; Cl to 2 Mo; Cl to 3 Mo; O to 3 Mo; Mo to a spectator's O; Mo to a spectator's C"}, "top": {"eV_against_the_top_on_the_structures_mesh": 0.0, "parting_Mo1–O5_Å": 3.02, "bonded": "Mo to 3 Mo; Cl to 1 Mo; Cl to 3 Mo; O to 3 Mo; Mo to a spectator's O; Mo to a spectator's C"}, "after": {"eV_against_the_top_on_the_structures_mesh": -0.01, "parting_Mo1–O5_Å": 3.3, "bonded": "Mo to 3 Mo; Cl to 1 Mo; Cl to 3 Mo; O to 3 Mo; Mo to a spectator's O; Mo to a spectator's C"}}, "at_the_top": {"bonds_to_the_slab_Å": {"Mo1–Mo(s)": [2.68, 2.8, 2.96], "Cl2–Mo(s)": [2.5], "Cl4–Mo(s)": [2.54, 2.58, 2.69], "O5–Mo(s)": [1.95, 2.1, 2.13]}, "own_bonds_Å": {"Mo1–Cl2": 2.33, "Mo1–Cl3": 2.28, "Mo1–Cl4": 2.59}, "bader_charge_e": -1.07, "bader_charges_e": {"Mo1": 1.29, "Cl2": -0.46, "Cl3": -0.4, "Cl4": -0.49, "O5": -1.02}, "work_function_eV": {"the_layer_alone": 6.63, "with_it": 6.62}, "wavenumbers_cm-1": "56 99 134 157 175 201 212 217 229 242 337 345 389 394 559", "to_the_nearest_spectators_Å": ["Mo1–O(l) 1.95", "Mo1–C(l) 2.35", "O5–C(l) 2.71", "Cl4–C(l) 2.82"], "structure_Å": "Mo1 0.00 0.00 2.21; Cl2 2.32 0.11 2.38; Cl3 -0.06 -1.29 4.09; Cl4 -2.57 -0.20 1.94; O5 0.99 -2.68 1.24; Mo(s) -0.18 -1.85 -0.09; Mo(s) -1.10 0.62 -0.16; Mo(s) 1.63 0.67 0.04; Mo(s) -2.81 -1.91 0.02; Mo(s) -3.78 0.66 -0.12; Mo(s) 0.84 -4.45 0.07; Mo(s) 2.60 -1.98 0.07; O(l) -0.51 1.85 2.59; C(l) -0.51 2.11 1.30; C(l) 1.71 -5.24 1.74; C(l) -2.03 -2.95 1.66"}}, "notes": ["Where a top lies below the reactants or the products, the barrier is only the rise to the higher of those.", "In RPBE the reactant lies above the free molecule at this structure, so barriers and rates from that state mean little there."], "doubts": ["Some of these results are doubtful; see the notes after them."], "notes_on_the_results": {"doubts": ["In rev-vdW-DF2 1 of 6 starts of MoOCl3* didn't stay as they were. The lowest of those became MoOCl2* + Cl*, 0.36 eV below the given state, which may be short-lived.", "On PET-MAD 7 of 56 starts of MoOCl3* broke up, so it may split where it reaches the slab, as most of those starts put it in a ready hole in the layer. Its state is only the lowest that stayed whole.", "In rev-vdW-DF2 1 of 5 starts of MoOCl3* on the clean face didn't stay as they were. The lowest of those became MoOCl2* + Cl*, 0.23 eV below the given state, which may be short-lived.", "On PET-MAD 60 of 64 starts of MoOCl3* on the clean face broke up, so it may split as it lands. Its state is only the lowest that stayed whole.", "On a rigid slab the saddle has no imaginary mode, so its lowest one is left out of the rates."]}, "run_times": ["a search for a fragment's layers with the learned potential PET-MAD (104 atoms): 2,762 s on 16 vCPUs (AMD EPYC).", "anneals by molecular dynamics, and relaxations with a learned potential, and not DFT (88 atoms): 91 s on one shared H100.", "relaxations with a learned potential, and not DFT (88 atoms): 1 s on one shared H100.", "rev-vdW-DF2 relaxation of a slab in our DFT code, 4 runs (88 atoms): 81 to 189 s each on 16 vCPUs (AMD EPYC).", "rev-vdW-DF2 single point on a slab in our DFT code, with a search for lower electronic states, 4 runs (88 to 93 atoms): 43 to 667 s each on 16 vCPUs (AMD EPYC, Intel Xeon).", "a search for a fragment's poses with the learned potential PET-MAD (69 atoms): 358 s on 16 vCPUs (AMD EPYC).", "a search for a step's saddles with the learned potential PET-MAD, 2 runs (69 to 93 atoms): 811 to 1,457 s each on 16 vCPUs (AMD EPYC).", "a search for a fragment's poses among spectators with the learned potential PET-MAD (93 atoms): 712 s on 16 vCPUs (AMD EPYC).", "rev-vdW-DF2 search for a saddle and its ends in our DFT code, with the learned potential PET-MAD choosing the steps, 3 runs (93 atoms): 2,667 to 3,591 s each on 16 vCPUs (Intel Xeon).", "r²SCAN+rVV10 single point on a slab in our DFT code, with a search for lower electronic states, 2 runs (88 to 93 atoms): 214 to 549 s each on 16 vCPUs (AMD EPYC, Intel Xeon).", "optB88-vdW single point on a slab in our DFT code, with a search for lower electronic states, 2 runs (88 to 93 atoms): 65 to 69 s each on 16 vCPUs (AMD EPYC).", "RPBE single point on a slab in our DFT code, with a search for lower electronic states, 2 runs (88 to 93 atoms): 50 to 53 s each on 16 vCPUs (AMD EPYC).", "rev-vdW-DF2 force constants of an adsorbate by finite differences in our DFT code (93 atoms): 1,232 s on 16 vCPUs (Intel Xeon)."]}